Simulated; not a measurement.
{"formula": "SnN2S2", "space_group": "C2/m", "property": "band gap under pressure", "method": {"name": "r²SCAN+rVV10, from cells of slightly less and more volume with the shape and atoms relaxed, at 0 K", "program": "dft", "known_error": "In our tests of r²SCAN on nine mostly stiff crystals without moments, the gap's dE/d ln V was on average 1.0 eV from the measured one and its dE/dP 7 meV per GPa, though a soft crystal's error per GPa can be many times that."}, "notes": ["Its molecules, chains or layers are only weakly bound to one another, so the modulus, and any slope per GPa, is rough.", "The slopes leave out spin–orbit coupling, which can change them.", "The remaining notes are on the crystal's structure and ground state.", "The gap in r²SCAN+rVV10 is typically 20 to 30% too narrow, by our tests."], "caution": "Some of these results are doubtful; see the notes after them.", "values": {"gap_slope_with_pressure_meV_per_GPa": 19.5, "gap_slope_with_log_volume_eV": -0.23, "least_direct_gap_slope_with_log_volume_eV": -0.46, "hydrostatic_bulk_modulus_GPa": 11.8}, "structure": {"cell": {"a": 6.34, "b": 3.655, "c": 9.993, "beta": 107.83}, "sites": [["Sn", "2a", 0, 0, 0], ["N", "4i", 0.0787, 0, 0.5425], ["S", "4i", 0.4075, 0, 0.1539]], "relaxed_in": "r²SCAN+rVV10", "starting_structure": "a calculated one from the Alexandria database"}, "ground_state": {"method": "r²SCAN+rVV10", "program": "dft", "energy_above_hull_meV_per_atom": 11, "band_gap_eV": 1.96, "band_gap_with_spin_orbit_eV": 1.96, "magnetic_order": "none"}, "notes_on_the_results": {"notes": ["With 2% less and more volume (steps of 0.02 in ln V), and the shape and atoms relaxed, the pressure changes by +0.26 and −0.21 GPa, which is a bulk modulus of 11.8 GPa. Each 1% of volume changes a by 0.08%, b by 0.07% and c by 0.83%, and the angles too.", "The r²SCAN+rVV10 gap changes by +5 meV when squeezed and by −4 meV when stretched, so dE/d ln V is −0.23 eV and dE/dP is 19.5 meV per GPa.", "The least direct gap changes by +10 meV when squeezed and by −9 meV when stretched, so its dE/d ln V is −0.46 eV and its dE/dP is 38.7 meV per GPa.", "A slope of under 1 eV in the volume is within the method's error, so even its sign is unsure.", "The remaining notes are on the crystal's structure and ground state.", "The crystal's relaxation began in space group P-1 with 5 atoms in the primitive cell, and ended within 0.03 Å of the higher symmetry of space group C2/m."]}, "run_times": {"this_property": ["r²SCAN+rVV10 relaxation in a fixed cell, 11 runs (5 atoms, 360 k-points): from 8 s (1 step) to 15 s (4 steps) on 16 vCPUs (AMD EPYC), summing to 2.0 min.", "r²SCAN+rVV10 single point with band energies, 3 runs (5 atoms, 112 k-points, bands at 132 k-points): 10 to 12 s each on 4 vCPUs (AMD EPYC), summing to 33 s.", "Together these used 35 vCPU-minutes."]}}